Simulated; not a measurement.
{"material": "amorphous Al₉₅Sr₅ oxide", "family": "amorphous high-κ oxides", "design": {"base": "Al", "second": "Sr", "second_percent": 5, "third": null, "third_percent": 0, "fourth": null, "fourth_percent": 0, "nitrogen": 0}, "nominal_atomic_percent": {"Al": 38.38, "O": 59.6, "Sr": 2.02}, "method": "One cell of this glass, which learned potentials quenched from the melt and DFT then relaxed. One cell's values scatter about the glass's. Springs kept the hot anions from pairing. So fast a quench leaves more disorder than a real glass has, and the composition may really crystallise or unmix. VASP then calculated the cells in r²SCAN+rVV10 at one k-point, without spin. A learned potential proposes how the ions follow a strain or a field, and directions in which it slides are pinned. That can leave one cell's modulus a fifth too high. The moduli are Voigt's averages, an upper bound. Neighbours are counted within 1.32 times the cation's usual distance to its three nearest anions, and their means are over the cations. The mean bond length averages each kind of bond's median. The formation energy is from the elements' crystals and molecules, with no correction. The electrons' responses are plain r²SCAN's. The spectrum is of independent electrons on a finer mesh, with the empty bands raised by HSE06's shift. Tauc's line is fitted where α is 30,000 to 200,000 per cm, and no gap is given where it ends well below the cells' lowest transitions. The index is at 633 nm, from ε∞ in a finite field, with that spectrum's dispersion.", "check_against_measurements": {"summary": "Against measurements on dense films and bulk glasses of oxides and oxynitrides, this method's mean error, and its root-mean-square error in a change, were: density 1% low and 5% (45 cases); Young's modulus 18% low and 21% (29 cases); index 1% high and 3% (34 cases); dielectric constant κ 3% low and 37% (76 cases); Tauc gap 13% low and 23% (31 cases, and 1 with no value). Over amorphous materials of all sorts, they were 1% high and 2% for 50 bond lengths, and 1% high and 13% for 53 coordination numbers. No formation energy or thermal conductivity was compared.", "properties": {"density": {"bar": "met", "least_change_taken_as_resolved": "12%"}, "Young's modulus": {"bar": "missed, with an error in a change of 21% (23% among films), against a bar of 11% and 64% for predicting no change", "least_change_taken_as_resolved": "26%"}, "refractive index": {"bar": "missed, with an error in a change of 4.1% among films, against a bar of 3.5% and 19% for predicting no change", "least_change_taken_as_resolved": "7%"}, "dielectric constant κ": {"bar": "missed, with an error in a change of 37% (45% among films), against a bar of 15% and 90% for predicting no change", "least_change_taken_as_resolved": "57%"}, "Tauc gap": {"bar": "missed, with an error in a change of 23%, against a bar of 9% and 39% for predicting no change", "least_change_taken_as_resolved": "26%"}, "mean bond length": {"bar": "missed, with an error in a change of 2.7% among films, against a bar of 2% and 22% for predicting no change", "least_change_taken_as_resolved": "4%"}, "mean coordination number": {"bar": "missed, with an error in a change of 13% (15% among films), against a bar of 10% and 69% for predicting no change", "least_change_taken_as_resolved": "17%"}}}, "atoms_in_the_cell": {"Al": 38, "O": 59, "Sr": 2}, "density_g_per_cm3": 3.42, "youngs_modulus_gpa": 170.772, "mean_coordination": 4.875, "mean_bond_length_angstrom": 1.902, "formation_energy_ev_per_atom": -3.238, "bulk_modulus_gpa": 128.708, "shear_modulus_gpa": 66.767, "failures": [], "structure_from_the_learned_potential": {"cubic_cell_side_angstrom": 10.138, "positions_angstrom": {"Al": [[1.809, 7.289, 8.69], [0.433, 2.459, 1.684], [0.755, 8.39, 4.177], [0.315, 5.198, 3.645], [6.221, 4.156, 1.942], [5.684, 1.733, 0.207], [2.964, 9.738, 6.465], [1.542, 6.757, 1.261], [2.167, 5.557, 5.641], [3.902, 2.606, 7.518], [7.259, 0.815, 2.551], [5.632, 9.835, 5.603], [3.39, 8.828, 3.701], [9.841, 4.9, 9.609], [0.026, 7.202, 6.559], [4.245, 1.29, 2.977], [8.947, 8.49, 9.325], [2.231, 9.642, 1.305], [7.656, 5.385, 4.025], [9.249, 2.798, 4.443], [9.629, 9.772, 1.49], [8.238, 8.602, 4.214], [7.254, 7.543, 7.003], [1.251, 0.189, 8.892], [4.865, 6.064, 4.002], [5.259, 5.416, 6.536], [6.781, 5.421, 9.224], [2.912, 2.375, 0.189], [6.78, 2.303, 4.721], [6.636, 2.555, 7.547], [2.17, 2.437, 5.162], [1.231, 3.187, 7.736], [4.272, 6.28, 0.397], [8.356, 2.16, 0.007], [5.559, 8.808, 2.038], [8.61, 4.531, 6.793], [3.013, 4.142, 2.603], [8.537, 6.637, 1.711]], "O": [[3.09, 1.423, 6.422], [3.101, 2.438, 3.659], [8.652, 1.151, 1.479], [5.114, 1.88, 8.661], [0.798, 6.629, 4.787], [4.328, 2.256, 1.229], [10.009, 4.294, 7.895], [3.009, 5.788, 1.575], [6.899, 2.89, 0.802], [2.736, 3.165, 8.764], [3.89, 5.936, 5.511], [8.41, 6.954, 3.652], [8.352, 5.837, 10.011], [7.519, 8.641, 8.338], [6.188, 1.304, 6.117], [0.096, 6.06, 2.089], [9.85, 10.004, 9.737], [5.896, 1.718, 3.247], [6.296, 5.816, 5.103], [9.2, 4.659, 4.918], [5.134, 3.685, 6.839], [0.479, 2.072, 5.259], [9.971, 3.448, 2.969], [4.746, 4.618, 2.956], [6.963, 9.269, 3.067], [4.565, 9.091, 6.725], [6.129, 0.201, 0.97], [1.935, 8.214, 2.723], [9.646, 8.633, 5.571], [7.132, 3.711, 3.7], [10.132, 7.814, 8.261], [7.216, 5.576, 2.22], [1.064, 5.943, 9.821], [2.19, 9.089, 5.02], [9.752, 3.216, 0.206], [4.416, 0.036, 4.375], [4.715, 7.69, 3.408], [2.216, 3.82, 6.353], [8.553, 6.352, 6.724], [7.686, 1.602, 8.663], [2.134, 9.176, 7.899], [8.201, 1.332, 4.125], [0.978, 0.699, 1.824], [7.957, 2.955, 6.117], [1.702, 8.297, 0.288], [8.744, 8.231, 0.935], [1.61, 6.462, 7.059], [2.007, 4.726, 3.952], [7.024, 8.693, 5.626], [3.526, 6.904, 9.089], [5.499, 4.987, 0.225], [5.355, 7.622, 0.813], [7.344, 4.19, 8.115], [9.635, 9.194, 3.189], [6.044, 6.425, 7.794], [0.709, 1.559, 7.969], [1.986, 3.267, 1.367], [2.579, 0.66, 10.006], [3.817, 9.816, 2.119]], "Sr": [[8.981, 0.589, 6.726], [4.958, 8.959, 9.012]]}}, "structure_relaxed_by_dft": {"cubic_cell_side_angstrom": 10.135, "positions_angstrom": {"Al": [[1.798, 7.29, 8.689], [0.436, 2.458, 1.689], [0.759, 8.384, 4.174], [0.316, 5.197, 3.646], [6.222, 4.149, 1.946], [5.694, 1.737, 0.199], [2.964, 9.735, 6.468], [1.54, 6.757, 1.259], [2.167, 5.555, 5.64], [3.892, 2.619, 7.507], [7.264, 0.815, 2.56], [5.632, 9.831, 5.602], [3.394, 8.825, 3.699], [9.842, 4.893, 9.607], [0.027, 7.197, 6.558], [4.25, 1.292, 2.967], [8.933, 8.496, 9.316], [2.237, 9.644, 1.304], [7.657, 5.389, 4.026], [9.234, 2.803, 4.45], [9.631, 9.764, 1.484], [8.242, 8.603, 4.21], [7.243, 7.537, 6.995], [1.246, 0.183, 8.897], [4.863, 6.058, 3.996], [5.251, 5.418, 6.533], [6.777, 5.412, 9.222], [2.921, 2.378, 0.181], [6.771, 2.306, 4.722], [6.627, 2.555, 7.542], [2.17, 2.433, 5.155], [1.225, 3.181, 7.723], [4.272, 6.272, 0.395], [8.36, 2.15, 0.013], [5.57, 8.803, 2.034], [8.603, 4.533, 6.796], [3.012, 4.14, 2.6], [8.53, 6.633, 1.707]], "O": [[3.092, 1.421, 6.416], [3.097, 2.429, 3.653], [8.651, 1.147, 1.488], [5.102, 1.893, 8.656], [0.803, 6.628, 4.788], [4.334, 2.253, 1.227], [10.004, 4.29, 7.894], [3.01, 5.787, 1.575], [6.908, 2.891, 0.811], [2.725, 3.169, 8.756], [3.888, 5.94, 5.504], [8.414, 6.953, 3.648], [8.348, 5.823, 10.006], [7.507, 8.636, 8.327], [6.188, 1.303, 6.12], [0.095, 6.059, 2.089], [9.831, 10.009, 9.732], [5.899, 1.723, 3.244], [6.293, 5.817, 5.103], [9.204, 4.665, 4.923], [5.131, 3.682, 6.818], [0.476, 2.078, 5.266], [9.966, 3.448, 2.972], [4.745, 4.604, 2.959], [6.968, 9.263, 3.064], [4.564, 9.085, 6.723], [6.125, 0.205, 0.977], [1.943, 8.207, 2.724], [9.644, 8.628, 5.563], [7.147, 3.71, 3.704], [10.124, 7.828, 8.254], [7.207, 5.577, 2.218], [1.061, 5.944, 9.819], [2.193, 9.092, 5.018], [9.753, 3.212, 0.209], [4.427, 0.031, 4.365], [4.719, 7.685, 3.402], [2.222, 3.816, 6.345], [8.546, 6.35, 6.725], [7.66, 1.596, 8.675], [2.129, 9.172, 7.899], [8.194, 1.327, 4.132], [0.982, 0.702, 1.818], [7.96, 2.955, 6.113], [1.679, 8.306, 0.293], [8.74, 8.225, 0.928], [1.607, 6.458, 7.061], [2.008, 4.724, 3.95], [7.025, 8.691, 5.619], [3.516, 6.914, 9.098], [5.491, 4.973, 0.221], [5.359, 7.611, 0.813], [7.333, 4.183, 8.111], [9.642, 9.19, 3.182], [6.041, 6.419, 7.795], [0.706, 1.554, 7.975], [1.992, 3.262, 1.367], [2.581, 0.661, 10.001], [3.818, 9.814, 2.117]], "Sr": [[8.976, 0.587, 6.731], [4.96, 8.962, 9.013]]}}, "run_times": ["melt and quench on the learned potential PET-MAD-S 1.6 (with VASP's single points, to correct its pressure), 6 runs (99 atoms): 6,244 to 6,448 s each on 4 vCPUs (AMD EPYC).", "r²SCAN+rVV10 relaxation in VASP, 6 runs (99 atoms): 257 to 496 s each on 16 vCPUs (AMD EPYC).", "r²SCAN response to a field in VASP, 4 runs (99 atoms): 423 to 907 s each on 16 vCPUs (AMD EPYC, Intel Xeon).", "r²SCAN+rVV10 force constants in VASP, 4 runs (99 atoms): 330 to 560 s each on 16 vCPUs (AMD EPYC).", "r²SCAN+rVV10 elastic constants in VASP, 6 runs (99 atoms): 616 to 880 s each on 16 vCPUs (AMD EPYC).", "HSE06 levels in VASP, 4 runs (99 atoms): 70 to 197 s each on 16 vCPUs (AMD EPYC).", "r²SCAN optical spectrum in VASP, 4 runs (99 atoms): 273 to 503 s each on 16 vCPUs (AMD EPYC, Intel Xeon)."]}